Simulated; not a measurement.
{"formula": "Sr3Ce2ZrN6", "space_group": "C2/m", "property": "band gap", "method": {"name": "HSE06, without phonons or spin–orbit coupling, but for the values that name the coupling", "program": "dft", "known_error": "In our three tests on gaps that end in an empty f level, HSE06 without spin–orbit coupling lay 0 to 1.1 eV above the measured optical gap."}, "notes": ["Coordinates of k are in the reciprocal axes of the conventional cell."], "values": {"band_gap_eV": 1.87, "gap_type": "direct", "valence_top_at": "zone-boundary point k = (0, 1, 0)", "conduction_bottom_at": "zone-boundary point k = (0, 1, 0)", "least_direct_gap_eV": 1.87, "band_gap_with_spin_orbit_eV": 1.82}, "structure": {"cell": {"a": 6.145, "b": 10.646, "c": 6.297, "beta": 108.96}, "sites": [["Sr", "2a", 0, 0, 0], ["Sr", "4g", 0, 0.3362, 0], ["Ce", "4h", 0, 0.1669, 0.5], ["Zr", "2d", 0, 0.5, 0.5], ["N", "4i", 0.249, 0, 0.7042], ["N", "8j", 0.2277, 0.3405, 0.7048]], "relaxed_in": "r²SCAN", "starting_structure": "a calculated one from the Alexandria database"}, "ground_state": {"method": "r²SCAN", "program": "dft", "energy_above_hull_meV_per_atom": 9, "band_gap_eV": 1.29, "magnetic_order": "none"}, "notes_on_the_results": {"notes": ["The gap with spin–orbit coupling is HSE06's, less the 0.05 eV that the coupling takes from the gap in r²SCAN on this structure."]}, "run_times": {"this_property": ["HSE06 single point with band energies (12 atoms, 100 k-points, bands at 8 k-points): 2.5 min on 16 vCPUs (Intel Xeon).", "r²SCAN+SOC single point with band energies (12 atoms, 60 k-points, with a search for the band edges over many further k-points): 19 s on 16 vCPUs (Intel Xeon).", "Together these used 46 vCPU-minutes.", "Of these, the runs added for a study of the band edges with spin–orbit coupling (methods run: r²SCAN+SOC) used 5.1 vCPU-minutes.", "A calculation may also rest on runs that weren't added for it."]}}